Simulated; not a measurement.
{"formula": "Mg2SnI6", "space_group": "C2/m", "property": "band gap", "method": {"name": "HSE06, without phonons or spin–orbit coupling, but for the values that name the coupling", "program": "dft", "known_error": "In our tests on 31 oxides and halides of Zn, Cd, Ga, In, Ge, Sn or Sb, HSE06's gap was nearly always narrower than the measured one, by 0.55 eV on average."}, "notes": ["HSE06's band edges were sought on its k-mesh, at points where the ground state's bands lie at or near their edges, and where its own levels pointed to a narrower gap. So a place that symmetry doesn't fix is usually taken from those bands, and is only rough.", "The change that spin–orbit coupling makes to the gap is from HSE06 made self-consistent with it.", "Coordinates of k are in the reciprocal axes of the conventional cell."], "values": {"band_gap_eV": 3.08, "gap_type": "indirect", "valence_top_at": "zone-boundary point k = (1, 0, 0)", "conduction_bottom_at": "near k = (0, 0.3, 0.5)", "least_direct_gap_eV": 3.18, "least_direct_gap_at": "zone-boundary point k = (1, 0, −0.5)", "band_gap_with_spin_orbit_eV": 2.85, "least_direct_gap_with_spin_orbit_eV": 2.94}, "structure": {"cell": {"a": 15.878, "b": 4.24, "c": 10.16, "beta": 104.43}, "sites": [["Mg", "4i", 0.3304, 0, 0.6613], ["Sn", "2a", 0, 0, 0], ["I", "4i", 0.0379, 0, 0.3202], ["I", "4i", 0.3018, 0, 0.3657], ["I", "4i", 0.3489, 0, 0.9558]], "relaxed_in": "r²SCAN+rVV10", "starting_structure": "a calculated one from the Alexandria database"}, "ground_state": {"method": "r²SCAN+rVV10", "program": "dft", "energy_above_hull_meV_per_atom": 12, "band_gap_eV": 2.69, "band_gap_with_spin_orbit_eV": 2.5, "magnetic_order": "none"}, "run_times": {"this_property": ["HSE06 single point with band energies, 2 runs (9 atoms): 15 s (15 k-points, bands at 3 k-points) and 41 s (36 k-points, bands at 8 k-points) on 16 vCPUs (Intel Xeon).", "HSE06+SOC single point with band energies (9 atoms, 15 k-points, bands at 3 k-points): 42 s on 16 vCPUs (AMD EPYC).", "Together these used 26 vCPU-minutes."]}}